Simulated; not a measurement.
{"formula": "LaH2At", "space_group": "Pmmn", "property": "refractive index and optical absorption", "method": {"name": "r²SCAN by independent particles, moved to HSE06's gap, without excitons, local fields, phonons or spin–orbit coupling", "program": "dft", "known_error": "In our tests on 54 crystals with direct gaps over 1.2 eV, it missed the refractive index measured below the gap by 3% on average, while Abbe numbers were about a quarter too high, and absorption near the edge was often only half the measured."}, "notes": ["If p, d or f levels of At form a band edge, spin–orbit coupling mixes them, which can shrink the spread between polarisations. r²SCAN misplaces the f levels of La, so the transitions from or to them are unreliable.", "The onsets share the error of HSE06's gap. We have no test against measurement on compounds of Po or At, and in our tests on 56 of Tl, Pb or Bi, HSE06 without spin–orbit coupling missed the measured gap by 0.5 eV on average, and was usually too wide.", "Coordinates of k are in the reciprocal axes of the conventional cell.", "The remaining notes are on the crystal's structure and ground state.", "Nearly all the compounds of At from which the hull is built are copies of like elements' compounds, so a missing competing phase is likelier than usual.", "Spin–orbit coupling, left out unless a result names it, is strong in At. In our r²SCAN tests it raised four astatides' formation energies by 0.2 eV per At atom, lowered KAtF₄'s by as much, and narrowed the astatides' gaps by up to 0.9 eV.", "The gap in r²SCAN is typically 20 to 30% too narrow, by our tests.", "With spin–orbit coupling a gap in r²SCAN is usually too narrow, so it needn't be nearer the real one than the gap without."], "caution": "Some of these results are doubtful; see the notes after them.", "structure": {"origin_choice": 2, "cell": {"a": 4.115, "b": 6.48, "c": 5.988}, "sites": [["La", "2a", 0.25, 0.25, 0.1123], ["H", "4e", 0.25, 0.5591, 0.9108], ["At", "2b", 0.25, 0.75, 0.3927]], "relaxed_in": "r²SCAN", "starting_structure": "a guess, made by putting other elements into another crystal's structure, with its cell estimated from like compounds, by learned potentials and a fit to DFT's volumes"}, "values": {"refractive_index_at_long_wavelengths": 2.63, "electronic_permittivity": 6.92, "refractive_index_at_589_nm": 2.86, "refractive_index_at_589_nm_by_polarisation": {"along a": 2.81, "along b": 2.83, "along c": 2.95}, "birefringence_at_long_wavelengths": 0.085, "birefringence_at_589_nm": 0.145, "abbe_number": 8.3, "onset_of_direct_absorption_at_1_per_μm_eV": 3.06, "onset_above_band_gap_eV": 0.28, "onset_of_direct_absorption_at_10_per_μm_eV": 3.25, "direct_absorption_at_589_nm_per_μm": 0, "efficiency_of_an_ideal_solar_cell_0.5_μm_thick_by_direct_absorption_percent": 3.5}, "ground_state": {"method": "r²SCAN", "program": "dft", "energy_above_hull_meV_per_atom": 24, "magnetic_order": "none"}, "notes_on_the_results": {"notes": ["Every transition is moved up by 0.28 eV, which makes the least direct gap 3.06 eV, as in HSE06. The band gap in HSE06 is 2.77 eV, and without phonons nothing is absorbed between the two.", "The transition across r²SCAN's least direct gap, at a point near k = (0.46, 0, 0.5), is allowed: its Kane energy 2|p|²/m is 3.28 eV, as a mean over polarisations (0.00 along a, 0.00 along b and 9.8 along c). Another strong transition lies only 0.12 eV higher, and isn't counted.", "Some polarisation reaches 1 per μm at 3.06 eV, and at 3.25 eV all of them do, a spread of 0.19 eV. By axis, it is first reached at 3.09 eV along a, 3.25 eV along b and 3.06 eV along c.", "Up to 10 eV, the mean ε₂, smoothed by 0.1 eV, has peaks of 12 at 4.6 eV and 4.5 at 9.2 eV.", "Sunlight (AM1.5G) offers 3.3 mA/cm² above the band gap of 2.77 eV, of which a film 500 nm thick on a mirror, with no reflection at its front, absorbs 1.5 by direct transitions. With only the radiative loss of a perfect absorber with that gap, a film's efficiency would be 3.5%.", "Spin–orbit coupling, which is left out, narrows the least direct gap by 0.57 eV, and may move the onsets by as much. The Abbe number would be lower, with the edge so near to blue light. A solar cell's efficiency could be far from this one."]}, "run_times": {"this_property": ["HSE06 single point with band energies (8 atoms, 64 k-points, bands at 6 k-points): 20 s on 16 vCPUs (Intel Xeon).", "r²SCAN single point with independent-particle optics, 2 runs (8 atoms, 120 k-points): 8 s (1 k-point for the optics, 40 empty bands) and 2.6 min (56 empty bands, k·p interpolation between the k-points) on 4 vCPUs (Intel Xeon).", "Together these used 16 vCPU-minutes."]}}